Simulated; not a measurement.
{"formula": "Ca4Rh3H12", "space_group": "Im-3m", "property": "relaxed structure and formation energy", "method": {"name": "r²SCAN", "program": "dft", "known_error": "On compounds other than oxides and halides in our tests, it missed measured formation enthalpies by 0.06 eV per atom and volumes by 1.6% on average. Its competing phases and elements may have used any of our builds. Put on one zero, their energies agreed within 0.13 meV per atom in nine of ten, but about one magnetic run in fifty ended in another state."}, "notes": ["A learned potential took the relaxation's first steps, and DFT finished it. No distortion of lower symmetry was looked for, except any that an order of spins or orbitals brings, so the crystal may be unstable against one.", "The hull is built from a list of measured and predicted phases of these elements, in the same method. Most of those were relaxed by a learned potential and then loosely by DFT, which in a few left the potential's cell as it was.", "In our tests the cohesive energies of 22 transition metals missed by 0.4 eV per atom on average, and a compound carries its elements' errors in proportion.", "The states at the Fermi level are averaged over about 0.1 eV.", "The formation energy leaves out zero-point energy, which matters with so much hydrogen.", "A label such as H1 counts that element's sites, in the structure's order.", "The formation energy is relative to fcc Ca, fcc Rh and H₂ molecules.", "Our list of phases has no other structure of this formula, so none was compared."], "structure": {"cell": {"a": 7.26}, "sites": [["Ca", "8c", 0.25, 0.25, 0.25], ["Rh", "6b", 0, 0.5, 0.5], ["H", "12d", 0.25, 0, 0.5], ["H", "12e", 0.2669, 0, 0]], "relaxed_in": "r²SCAN", "before_relaxation": {"source": "a calculated one from the Materials Project", "space_group": "Im-3m", "cell": {"a": 7.27}, "sites": [["Ca", "8c", 0.25, 0.25, 0.25], ["Rh", "6b", 0, 0.5, 0.5], ["H", "12d", 0.25, 0, 0.5], ["H", "12e", 0.2672, 0, 0]]}}, "values": {"formation_energy_eV_per_atom": -0.673, "energy_above_hull_meV_per_atom": 0, "cohesive_energy_eV_per_atom": 3.45, "band_gap_eV": 0.0, "states_at_fermi_level_per_eV_per_atom": 0.13, "unenhanced_sommerfeld_coefficient_mJ_per_K2_per_mol_of_atoms": 0.3, "density_g_per_cm3": 4.18, "volume_Å3_per_atom": 10.07, "magnetic_order": "none", "dimensions_of_bonding": 3, "is_polar": false, "nearest_neighbours_Å": {"Rh–H": 1.69, "Ca–H": 2.57}, "neighbours": {"Ca": "12 H at 2.57 Å [CaH₁₂ cuboctahedron]", "Rh": "6 H (2 at 1.69 and 4 at 1.81 Å) [RhH₆ octahedron]", "H1": "2 Rh at 1.81 Å (180° apart) and 4 Ca at 2.57 Å", "H2": "1 Rh at 1.69 Å and 4 Ca at 2.57 Å"}, "shortest_distances_of_other_pairs_Å": {"Ca–Rh": 3.14, "Ca–Ca": 3.63, "Rh–Rh": 3.63}, "lowest_mixture_of_other_formulas": [{"formula": "CaRhH3", "space_group": "Pm-3m", "share_of_atoms": 0.526, "formation_energy_eV_per_atom": -0.653, "structure_is_from": "OQMD"}, {"formula": "Ca2RhH6", "space_group": "Fm-3m", "share_of_atoms": 0.474, "formation_energy_eV_per_atom": -0.647, "structure_is_from": "Alexandria"}], "energy_above_that_mixture_meV_per_atom": -22}, "notes_on_the_results": {"notes": ["Through its 12 H, Ca shares faces with 6 Ca and 6 Rh, and corners with 12 Ca. Through its 6 H, Rh shares faces with 8 Ca, and corners with 4 Rh (Rh–H–Rh 180°).", "The relaxed crystal is itself among the listed phases, one from the Materials Project, and the Materials Project or the COD lists a sample in its space group.", "No moments survive from a start with parallel spins."]}, "run_times": {"relaxation_and_ground_state": ["r²SCAN single point, 4 runs (19 atoms): from 7 s (6×6×6 k-mesh, light settings) to 12 s (8×8×8 k-mesh) on 4 vCPUs (AMD EPYC), summing to 36 s.", "r²SCAN relaxation (19 atoms, 6×6×6 k-mesh, 5 steps): 8 s on 16 vCPUs (AMD EPYC).", "r²SCAN single point with band energies (19 atoms, 7×7×7 k-mesh, bands at 68 k-points): 9 s on 16 vCPUs (AMD EPYC).", "Together these used 6.9 vCPU-minutes."]}}